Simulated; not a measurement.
{"formula": "Pr2Ni7", "space_group": "R-3m", "property": "electric field gradients and quadrupole couplings", "method": {"name": "r²SCAN", "program": "our DFT code", "known_error": "In our tests on 74 crystals, none a known magnet or with a U, 83 quadrupole couplings lay typically 10% from the measured ones, but small ones can be far off, and in four salts with nearly degenerate d orbitals Fe's Mössbauer splittings were mostly 1.6 to 3 times too large."}, "notes": ["The gradients are for atoms at rest. Vzz is the tensor's principal value of largest size. A coupling is the size of eQVzz/h, for the isotope's tabulated quadrupole moment Q (Stone, IAEA, INDC(NDS)-0833, 2021). A site's number counts its element's sites in the structure's order.", "The gradients are those of the magnetic state, whose order, uneven filling of the orbitals or slight distortion can give a site a gradient or an asymmetry that the structure's symmetry forbids. Where it makes a site's atoms differ, the largest is given. An NQR line leaves out the hyperfine field of that order, which would split it.", "In our tests on five metals of lanthanides with 4f in the core, each relaxed in both codes, our DFT code's and VASP's gradients at atoms other than the lanthanide and Pt differed by up to a quarter, and small ones and their asymmetries by more.", "Any hyperfine field from the 4f moments of Pr is left out.", "The remaining notes are on the crystal's structure and ground state.", "Pr is calculated as trivalent, with its 4f electrons held in the core, so their moment and levels are left out. Its PAW file is pslibrary's, regenerated with an added f projector that was set by agreement with VASP.", "r²SCAN can give a metal moments that are too large, or that the real one lacks, and can choose the wrong order."], "caution": "Some of these results are doubtful; see the notes after them.", "values": {"sites": {"Pr1": {"Vzz_1e21_V_per_m2": null}, "Pr2": {"Vzz_1e21_V_per_m2": null}, "Ni1": {"Vzz_1e21_V_per_m2": -3.72, "asymmetry": 0.0, "Vzz_axis": "along c", "isotope": "61Ni", "quadrupole_coupling_size_MHz": 14.6, "highest_NQR_line_MHz": 7.29}, "Ni2": {"Vzz_1e21_V_per_m2": 0.35, "asymmetry": 0.0, "Vzz_axis": "along c", "isotope": "61Ni", "quadrupole_coupling_size_MHz": 1.37, "highest_NQR_line_MHz": 0.683}, "Ni3": {"Vzz_1e21_V_per_m2": 0.13, "asymmetry": 0.0, "Vzz_axis": "along c", "isotope": "61Ni", "quadrupole_coupling_size_MHz": 0.496, "highest_NQR_line_MHz": 0.248}, "Ni4": {"Vzz_1e21_V_per_m2": -2.14, "asymmetry": 0.68, "Vzz_axis": "at right angles to c", "isotope": "61Ni", "quadrupole_coupling_size_MHz": 8.39, "highest_NQR_line_MHz": 4.51}, "Ni5": {"Vzz_1e21_V_per_m2": 3.08, "asymmetry": 0.99, "isotope": "61Ni", "quadrupole_coupling_size_MHz": 12.1, "highest_NQR_line_MHz": 6.95}}}, "structure": {"cell": {"a": 4.992, "c": 36.507}, "sites": [["Pr", "6c", 0, 0, 0.3533], ["Pr", "6c", 0, 0, 0.4495], ["Ni", "3a", 0, 0, 0], ["Ni", "6c", 0, 0, 0.1128], ["Ni", "6c", 0, 0, 0.2211], ["Ni", "9d", 0.5, 0, 0.5], ["Ni", "18h", 0.1659, 0.8341, 0.9412]], "relaxed_in": "r²SCAN", "starting_structure": "a calculated one from the Materials Project"}, "ground_state": {"method": "r²SCAN", "program": "our DFT code", "energy_above_hull_meV_per_atom": 0, "magnetic_order_without_4f_moments": "ferromagnetic", "kind_of_order_is_decided_in_this_method": false}, "notes_on_the_results": {"notes": ["In 10²¹ V/m², Vzz comes out as −1.53 (asymmetry 0.00) at Pr1 and +11.4 (asymmetry 0.00) at Pr2. That isn't given as a value, since the 4f electrons are frozen as a round shell, which leaves out their own gradient.", "At Ni3, a coarser mesh of k-points changes the gradient by 5%.", "By Löwdin's projections, Ni1's d orbitals hold 8.89 electrons, and dxy + dx²−y² − (dxz + dyz)/2 − dz² is +0.11, with z along the axis of Vzz; Ni4's d orbitals hold 8.83 electrons, and dxy + dx²−y² − (dxz + dyz)/2 − dz² is +0.09, with z along the axis of Vzz; Ni5's d orbitals hold 8.86 electrons, and dxy + dx²−y² − (dxz + dyz)/2 − dz² is −0.07, with z along the axis of Vzz. These counts move charge from anions to cations, so they compare only between sites with like neighbours, and to about 0.03 electron. A positive imbalance makes Vzz more positive, but uneven p orbitals, which aren't counted, often outweigh it.", "The gradient at Ni1, Ni2, Ni3, Ni4 and Ni5 is less sure than the known error says. In our repeats of gradients over 0.3 × 10²¹ V/m² that passed our other checks, our DFT code's and VASP's sizes differed by over a quarter at 17 of 48 sites of Ni and 12 of 44 of Ir, against 4% of all others.", "Where the asymmetry is near 1, Vzz's sign and axis say little.", "The remaining notes are on the crystal's structure and ground state.", "The magnetic order is undecided, since the lowest states are too close to rank with confidence."]}, "run_times": {"this_property": ["Our DFT code, r²SCAN single point with electric field gradients, 2 runs (18 atoms, spin-polarised): 57 s (432 k-points) and 1.8 min (784 k-points) on 16 vCPUs (AMD EPYC).", "Our DFT code, r²SCAN single point (18 atoms, 400 k-points, spin-polarised): 99 s on 16 vCPUs (AMD EPYC).", "Together these used 70 vCPU-minutes."]}}